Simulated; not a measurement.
{"formula": "Cs2AgVS4", "space_group": "Fddd", "property": "refractive index and optical absorption", "method": {"name": "r²SCAN+rVV10 by independent particles, moved to HSE06's gap, without excitons, local fields, phonons or spin–orbit coupling", "program": "dft", "known_error": "In our tests on 54 crystals with direct gaps over 1.2 eV, it missed the refractive index measured below the gap by 3% on average, while Abbe numbers were about a quarter too high, and absorption near the edge was often only half the measured."}, "notes": ["The onsets share the error of HSE06's gap. In our tests on nine compounds of Cu with an early transition metal, HSE06 was usually too wide, by 0.3 eV on average, and in two such oxides of Ag it was within 0.25.", "Coordinates of k are in the reciprocal axes of the conventional cell.", "The remaining notes are on the crystal's structure and ground state.", "r²SCAN+rVV10 puts Cu's and Ag's filled d levels too high, so such a compound's gap is typically 0.6 to 1.1 eV too narrow, and can close."], "structure": {"origin_choice": 2, "cell": {"a": 5.812, "b": 13.916, "c": 23.981}, "sites": [["Cs", "16g", 0.125, 0.125, 0.4448], ["Ag", "8a", 0.125, 0.125, 0.125], ["V", "8b", 0.125, 0.125, 0.625], ["S", "32h", 0.0799, 0.2823, 0.9283]], "relaxed_in": "r²SCAN+rVV10", "starting_structure": "a measured one from the Crystallography Open Database"}, "values": {"refractive_index_at_long_wavelengths": 2.19, "electronic_permittivity": 4.8, "refractive_index_at_589_nm": 2.4, "refractive_index_at_589_nm_by_polarisation": {"along a": 2.5, "along b": 2.36, "along c": 2.32}, "birefringence_at_long_wavelengths": 0.142, "birefringence_at_589_nm": 0.175, "abbe_number": null, "onset_of_direct_absorption_at_1_per_μm_eV": 2.61, "onset_above_band_gap_eV": 0.2, "onset_of_direct_absorption_at_10_per_μm_eV": 2.77, "direct_absorption_at_589_nm_per_μm": 0, "efficiency_of_an_ideal_solar_cell_0.5_μm_thick_by_direct_absorption_percent": 9.5}, "ground_state": {"method": "r²SCAN+rVV10", "program": "dft", "energy_above_hull_meV_per_atom": 0, "magnetic_order": "none"}, "notes_on_the_results": {"notes": ["Every transition is moved up by 0.81 eV, which makes the least direct gap 2.60 eV, as in HSE06. The band gap in HSE06 is 2.41 eV, and without phonons nothing is absorbed between the two.", "The transition across r²SCAN+rVV10's least direct gap, at a point near k = (0.51, 0, 0.05), is weak: its Kane energy 2|p|²/m is 0.13 eV, as a mean over polarisations (0.00 along a, 0.37 along b and 0.03 along c). That is summed over the 2 transitions within about 0.03 eV of the lowest. The first transition at that point whose mean Kane energy is 1 eV or more lies 2.79 eV higher.", "Some polarisation reaches 1 per μm at 2.60 eV, and at 2.70 eV all of them do, a spread of 0.11 eV. By axis, it is first reached at 2.70 eV along a, 2.60 eV along b and 2.63 eV along c.", "Up to 10 eV, the mean ε₂, smoothed, has 5 peaks, of which the lowest in energy and the most prominent are 3.8 at 3.4 eV, 4.0 at 4.4 eV, 5.3 at 5.5 eV and 3.5 at 7.7 eV.", "The mean index rises by 0.3216 from 656 to 486 nm, for an Abbe number of 4.3, which doesn't count, since the crystal absorbs at or near those wavelengths.", "Sunlight (AM1.5G) offers 7.4 mA/cm² above the band gap of 2.41 eV, of which a film 500 nm thick on a mirror, with no reflection at its front, absorbs 4.9 by direct transitions. With only the radiative loss of a perfect absorber with that gap, a film's efficiency would be 9.5%."]}, "run_times": {"this_property": ["HSE06 single point with band energies (16 atoms, 24 k-points, bands at 1 k-point): 21 s on 16 vCPUs (AMD EPYC).", "r²SCAN+rVV10 single point with independent-particle optics, 2 runs (16 atoms, 40 k-points): 56 s (1 k-point for the optics, 41 empty bands) and 11 min (95 empty bands) on 4 vCPUs (AMD EPYC).", "Together these used 55 vCPU-minutes."]}}